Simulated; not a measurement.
{"formula": "Ca7Rh20B14", "space_group": "Fmmm", "property": "plasma frequency and Fermi velocity", "method": {"name": "r²SCAN", "program": "The DFT code and BoltzTraP2 26.3.1", "known_error": "In our tests on 28 metals, its plasma frequencies missed the measured ones by 13% in the median and were mostly too high, most of all in the magnets Fe and FeSn, at 1.7 and 2.6 times the measured."}, "notes": ["BoltzTraP2 interpolated the bands from 1533 irreducible k-points. The sums over the Fermi surface are at 300 K, without spin–orbit coupling. The plasma frequency is Drude's, unscreened. All electrons are taken to have one mean free path λ, which isn't calculated. Correlations that make electrons heavier are left out."], "values": {"plasma_frequency_eV": 2.89, "rms_fermi_velocity_1e5_m_per_s": 4.65, "resistivity_times_mean_free_path_1e-16_ohm_m2": 28.5, "lowest_plasma_frequency_eV": 2.62, "highest_plasma_frequency_eV": 3.2, "resistivity_times_mean_free_path_along_best_axis_1e-16_ohm_m2": 23.7, "resistivity_times_mean_free_path_along_worst_axis_1e-16_ohm_m2": 33.9}, "structure": {"cell": {"a": 5.535, "b": 9.668, "c": 40.33}, "sites": [["Ca", "4a", 0, 0, 0], ["Ca", "8i", 0, 0, 0.073], ["Ca", "8i", 0, 0, 0.1465], ["Ca", "8i", 0, 0, 0.222], ["Rh", "8f", 0.25, 0.25, 0.25], ["Rh", "8i", 0, 0, 0.3193], ["Rh", "8i", 0, 0, 0.3919], ["Rh", "8i", 0, 0, 0.464], ["Rh", "16j", 0.25, 0.25, 0.0361], ["Rh", "16j", 0.25, 0.25, 0.1083], ["Rh", "16j", 0.25, 0.25, 0.1803], ["B", "8h", 0, 0.3337, 0], ["B", "16m", 0, 0.1609, 0.2834], ["B", "16m", 0, 0.1666, 0.3556], ["B", "16m", 0, 0.166, 0.4278]], "relaxed_in": "r²SCAN", "starting_structure": "a measured one from the Crystallography Open Database"}, "ground_state": {"method": "r²SCAN", "program": "dft", "energy_above_hull_meV_per_atom": 0, "magnetic_order": "none"}, "notes_on_the_results": {"notes": ["The plasma frequency is 3.20 eV along a, 2.83 along b and 2.62 along c, with a root mean square of 2.89. On their own k-mesh, these sums have 0.19 states per eV and atom at the Fermi level.", "The resistivity times λ is 23.7 × 10⁻¹⁶ Ω m² along a, 29.8 along b and 33.9 along c, with a harmonic mean of 28.5."]}, "run_times": {"this_property": ["r²SCAN single point with band energies, 13 runs (41 atoms, 120 k-points): from 57 s (bands at 40 k-points) to 3.9 min (bands at 320 k-points) on 16 vCPUs (AMD EPYC), summing to 35 min.", "BoltzTraP2, band interpolation and Boltzmann transport, 5 runs (41 atoms, 11 bands): from 4 s (40 irreducible k-points) to 14 s (1,533 irreducible k-points) on 4 vCPUs (AMD EPYC), summing to 32 s.", "Together these used 9.5 vCPU-hours."]}}